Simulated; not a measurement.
{"formula": "Sr2Cu4GeSi3", "space_group": "P-4m2", "property": "Bader charges", "method": {"name": "r²SCAN, with Bader's analysis of the density", "program": "our DFT code", "known_error": "In our tests on over 100 crystals, our DFT code's and VASP's mean charges of an element differed by 0.01 e in the median, and by about 0.3 e at most, in perchlorates, where our DFT code's match a calculation with all the electrons."}, "notes": ["Sites are numbered by element in the order of the structure's list, and are given only where an element's atoms differ by 0.05 e or more.", "A Bader charge is not an oxidation state: in a salt it's usually smaller, and in an alloy it also counts how the atoms share the space.", "Our own script averages the atoms' charges, and gives any maximum of the density on a bond between two like atoms of a non-metal or metalloid to those atoms.", "Electrons between the atoms, as in an electride, count as an atom's unless the density has a maximum there."], "values": {"mean_charges_e": {"Sr": 1.35, "Cu": -0.34, "Ge": -0.27, "Si": -0.36}, "charges_of_unlike_sites_e": {"Cu1": -0.29, "Cu2": -0.29, "Cu3": -0.39, "Si1": -0.23, "Si2": -0.43}, "mean_basin_volumes_Å3": {"Sr": 17.2, "Cu": 15.7, "Ge": 19.4, "Si": 19.6}}, "structure": {"cell": {"a": 4.166, "c": 10.104}, "sites": [["Sr", "2g", 0, 0.5, 0.2459], ["Cu", "1a", 0, 0, 0], ["Cu", "1b", 0.5, 0.5, 0], ["Cu", "2g", 0, 0.5, 0.6325], ["Ge", "1c", 0.5, 0.5, 0.5], ["Si", "1d", 0, 0, 0.5], ["Si", "2g", 0, 0.5, 0.8775]], "relaxed_in": "r²SCAN", "starting_structure": "a calculated one from the Alexandria database"}, "ground_state": {"method": "r²SCAN", "program": "our DFT code", "energy_above_hull_meV_per_atom": 82, "magnetic_order": "none"}, "run_times": {"this_property": ["Our DFT code, r²SCAN single point with Bader charges (10 atoms, 486 k-points): 53 s on 4 vCPUs (AMD EPYC)."]}}